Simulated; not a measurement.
{"formula": "La2MgNiO6", "space_group": "R-3", "property": "point defect", "of": {"defect": "Mg on Ni's site"}, "method": {"name": "HSE06 supercell at one k-point, with the atoms held where r²SCAN left them after a search in PBEsol, and corrected for its size", "program": "VASP 6.6.1, with our DFT code for the band gap and the permittivities, and pydefect 0.10.1 for the correction"}, "notes": ["Charges from 0 to −2 were calculated, in a supercell of 80 atoms whose images lie 10.8 Å apart. There, at one mean-value k-point, away from Γ, VASP relaxed nine defect structures with PBEsol, and then, with r²SCAN, the best at each charge that the defect held. A relaxation stops, often at its first step in the second functional, once it is predicted to gain under 4 meV more in the first or 8 meV in the second, and that gain is counted. One that runs out of steps may have up to 50 meV left. The size correction (after Kumagai and Oba) uses a static permittivity of 22 to 27 by axis.", "In such a compound of Ni, HSE06's gap may be too wide as well as too narrow, and the levels' depths err with it.", "The remaining notes are on the crystal's structure and ground state.", "The gap in r²SCAN is typically 20 to 30% too narrow, by our tests."], "caution": "Some of these results are doubtful; see the notes after them.", "values": {"host_band_gap_eV": 2.67, "stable_charges": [0, -2], "further_charges_may_be_stable": true, "transition_levels": [{"charges": "0/-2", "above_valence_band_eV": 0.79, "below_conduction_band_eV": 1.89}]}, "structure": {"cell": {"a": 5.474, "c": 13.174}, "sites": [["La", "6c", 0, 0, 0.2508], ["Mg", "3a", 0, 0, 0], ["Ni", "3b", 0, 0, 0.5], ["O", "18f", 0.0152, 0.4572, 0.2475]], "relaxed_in": "r²SCAN", "starting_structure": "a calculated one from the Materials Project"}, "ground_state": {"method": "r²SCAN", "program": "our DFT code", "energy_above_hull_meV_per_atom": 0, "magnetic_order": "none"}, "notes_on_the_results": {"notes": ["VASP then ran HSE06 on four of the defect's structures and on the perfect cell, with the atoms held. Those are the states that were stable in r²SCAN or might become so, and the hybrid hasn't tested any other charge. The valence-band top is the perfect cell's highest level, moved by r²SCAN's step from its k-point to the true top, and the gap of 2.7 eV is HSE06's by our DFT code.", "As the Fermi level rises through the gap, the defect's charge goes from 0 to −2. (0/−2) lies 0.79 eV above the valence-band top and 1.89 eV below the conduction-band bottom. It takes more than one electron at once (negative U), and there the charge −1 lies 0.11 eV higher. No positive state was found to be stable in the gap.", "Counting from the valence-band top, the study from r²SCAN's energies, in the same gap, has (0/−1) at 0.33 eV; (−1/−2) at 1.02 eV. Not all of that study's levels are settled.", "At a charge of −2, it has 6 O at 2.00 Å, where Ni had 6 O at 1.87 Å. At a charge of 0, it has 6 O at 1.89 to 2.00 Å, where Ni had 6 O at 1.87 Å, and one O atom has moved 0.7 Å off its site, and two O have formed a bond of 1.53 Å.", "At a charge of 0, HSE06 leaves a force of 0.8 eV/Å, net of any in the perfect cell, on an atom, so that state might gain up to some tenths of an eV by relaxing.", "This method has missed carriers that trap themselves on low-spin Co in its oxides, so it may miss one on Ni here, and a level near a band edge may in truth be deeper. No run was made at a positive charge, since the search stops where PBEsol shows no level of the defect's own for more holes, so such a state isn't ruled out.", "This Mg has no valence electron left to give once the defect's charge is −2, so at 0 the further holes are on the host's atoms. Only the nearest neighbours are listed, so longer bonds may be left out. The host's Ni may turn high-spin beside a defect, which wasn't sought, so lower states may have been missed."], "on_the_method": {"known_error": "This sort of defect wasn't checked systematically, but donors' levels deeper than 0.1 eV were 0.3 eV from measured ones on average, and anion vacancies' 0.5 eV."}}, "run_times": {"this_property": ["Our DFT code, r²SCAN single point (10 atoms, 98 k-points): 15 s on 4 vCPUs (Intel Xeon).", "Our DFT code, HSE06 single point with band energies (10 atoms, 98 k-points, bands at 1 k-point): 42 s on 16 vCPUs (Intel Xeon).", "Our DFT code, r²SCAN single point with band energies (10 atoms, 162 k-points, bands at 4 k-points): 8 s on 4 vCPUs (Intel Xeon).", "Our DFT code, r²SCAN DFPT Γ-point phonons, permittivity and Born charges with their ground state (10 atoms, 5×5×5 k-mesh, further k-points of its own for the field's response): 14 s on 16 vCPUs (AMD EPYC).", "pydefect, finite-size charge corrections, 15 runs: 2 to 4 s each on 4 vCPUs, summing to 39 s.", "Its runs, timed or not, include those on the perfect crystal, and the semilocal search for the defect's structures."]}}